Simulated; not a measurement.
{"formula": "U3Co2Si7", "space_group": "Cmmm", "property": "orbital make-up of the electronic states", "method": {"name": "r²SCAN, with Löwdin's projections of the states", "program": "our DFT code", "known_error": "In our tests on 61 crystals, our DFT code and VASP agreed within 0.05 eV on a centre and 1 point on a share nine times in ten, but another choice of orbitals often changes a share by 10 to 60% of itself, and typically moves a centre by 0.1 eV, or by 0.3 for an early metal's d and 0.7 for a metal's p."}, "notes": ["Our DFT code projects the states on free atoms' orbitals, made orthogonal by Löwdin's method, and our own script averages over energy, so counts and shares are approximate.", "A shell's centre is the mean energy of the middle 80% of its filled states, over all its element's atoms, and its marks are the means around their 10% and 90% points. Its count includes its share of the bonds, so a formally empty shell has one too.", "Energies are from the Fermi level, and states are counted down to −12 eV, or −17 for U 6d and Si 3p. A shell may have gaps between its marks, so its centre is a mean and needn't be a level. Weight in a distant band can pull a mark far out, and the centre too.", "In reality the 5f states of U are much changed by spin–orbit coupling and by correlation, which are left out, so their figures are only a rough guide.", "Densities of states are of both spins, and are converged to about 5%, except beside narrow peaks and in dips. Those at the Fermi level are averaged over about 0.1 eV, so beside a steep edge they take in its tail.", "The rest of the states lies in shells that aren't named, such as most elements' outer s, or in no orbital, as between the atoms. Most metals' empty p shells aren't projected on, so their neighbours' counts and shares take in part of that weight.", "The d shell of U is wide enough to take in part of the neighbours' states, so its weight in the filled states and at the Fermi level can be too high.", "The remaining notes are on the crystal's structure and ground state.", "A partly filled 5f shell has several states in r²SCAN, and a calculation can end in one that is up to 0.1 eV per atom above the lowest, with another gap and another ranking of the magnetic orders. In our tests, r²SCAN's volumes for metals with moments on uranium ran from 4% too small to 7% too large.", "DFT can miss strong correlation in the 5f bands of uranium, so the real states at the Fermi level may be quite different.", "r²SCAN can give a metal moments that are too large, or that the real one lacks, and can choose the wrong order."], "caution": "The crystal's structure or ground state is in some doubt; see the notes after the results.", "values": {"filled_shells": {"U 6d": {"electrons_per_atom": 3.1, "centre_eV": -3.74, "lower_mark_eV": -8.9, "upper_mark_eV": -0.9}, "U 5f": {"electrons_per_atom": 2.9, "centre_eV": -0.85, "lower_mark_eV": -2.8, "upper_mark_eV": -0.2}, "Co 3d": {"electrons_per_atom": 8.0, "centre_eV": -2.41, "lower_mark_eV": -4.2, "upper_mark_eV": -1.0}, "Si 3p": {"electrons_per_atom": 2.5, "centre_eV": -3.67, "lower_mark_eV": -7.8, "upper_mark_eV": -1.2}}, "states_at_the_fermi_level_per_eV_per_atom": 0.52, "mean_states_per_eV_per_atom_in_ranges_from_the_fermi_level": {"−1.5 to 0 eV": 0.87, "−0.3 to 0 eV": 0.57, "0 to 0.3 eV": 0.56, "0 to 1.5 eV": 1.23}, "shares_at_the_fermi_level_percent": {"U 5f": 57, "Si 3p": 13, "Co 3d": 13, "U 6d": 12, "the rest": 5}, "states_at_the_fermi_level_per_eV_per_atom_of_its_element": {"U 6d": 0.25, "U 5f": 1.18, "Co 3d": 0.39, "Si 3p": 0.11}}, "structure": {"cell": {"a": 3.961, "b": 24.695, "c": 4.017}, "sites": [["U", "2a", 0, 0, 0], ["U", "4j", 0, 0.3163, 0.5], ["Co", "4i", 0, 0.1289, 0], ["Si", "2c", 0.5, 0, 0.5], ["Si", "4i", 0, 0.2213, 0], ["Si", "4i", 0, 0.4134, 0], ["Si", "4j", 0, 0.0872, 0.5]], "relaxed_in": "r²SCAN", "starting_structure": "a calculated one from the Materials Project"}, "ground_state": {"method": "r²SCAN", "program": "our DFT code", "energy_above_hull_meV_per_atom": 0, "magnetic_order": "antiferromagnetic"}, "notes_on_the_results": {"notes": ["Within 1.5 eV of the Fermi level the density of states, per eV and atom and averaged over about 0.1 eV, is highest (2.23) at +1.45 eV. Within 1.5 eV of the Fermi level it is lowest (0.49) at +0.05 eV.", "The remaining notes are on the crystal's structure and ground state.", "The ground state's moments on uranium are the spins alone, without the orbital moments that spin–orbit coupling brings. The real moments on uranium, and their order, may be quite different, and in many such metals they vanish.", "In its magnetic order, a distortion strains the crystal by up to 0.4% and shifts atoms by up to 0.08 Å, which is averaged out in the structure that is given."]}, "run_times": {"this_property": ["Our DFT code, r²SCAN single point with density of states (24 atoms, 405 k-points, 2,312-point k-mesh for the density of states, spin-polarised): 11 min on 16 vCPUs (AMD EPYC)."]}}